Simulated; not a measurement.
{"formula": "Sr2MgWN4", "space_group": "Pmmn", "property": "spontaneous polarisation and its reversal", "method": {"name": "the symmetry of the structure as r²SCAN relaxed it, within 0.03 Å", "program": "dft", "known_error": "A shallow polar well can be lost in this method, as that of SbSI, a real ferroelectric, was in our tests."}, "notes": ["The values leave out spin–orbit coupling.", "The remaining notes are on the crystal's structure and ground state.", "The gap in r²SCAN is typically 20 to 30% too narrow, by our tests."], "values": {"spontaneous_polarisation_μC_per_cm2": 0}, "structure": {"origin_choice": 2, "cell": {"a": 5.935, "b": 7.112, "c": 6.16}, "sites": [["Sr", "4e", 0.25, 0.0019, 0.238], ["Mg", "2a", 0.25, 0.25, 0.7872], ["W", "2b", 0.25, 0.75, 0.7982], ["N", "4e", 0.25, 0.5219, 0.6443], ["N", "4f", 0.5047, 0.25, 0.0143]], "relaxed_in": "r²SCAN", "starting_structure": "a calculated one from the Alexandria database"}, "ground_state": {"method": "r²SCAN", "program": "dft", "energy_above_hull_meV_per_atom": 40, "magnetic_order": "none"}, "notes_on_the_results": {"notes": ["The polar starting structure relaxes into one that isn't polar, and so has nothing to reverse.", "The remaining notes are on the crystal's structure and ground state.", "The crystal's relaxation began in space group Pmn2_1 with 16 atoms in the primitive cell, and ended within 0.03 Å of the higher symmetry of space group Pmmn."]}}